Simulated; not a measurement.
{"formula": "Sc5Zr5Ge6", "space_group": "Amm2", "property": "orbital make-up of the electronic states", "method": {"name": "r²SCAN, with Löwdin's projections of the states", "program": "our DFT code", "known_error": "In our tests on 61 crystals, our DFT code and VASP agreed within 0.05 eV on a centre and 1 point on a share nine times in ten, but another choice of orbitals often changes a share by 10 to 60% of itself, and typically moves a centre by 0.1 eV, or by 0.3 for an early metal's d and 0.7 for a metal's p."}, "notes": ["Our DFT code projects the states on free atoms' orbitals, made orthogonal by Löwdin's method, and our own script averages over energy, so counts and shares are approximate.", "A shell's centre is the mean energy of the middle 80% of its filled states, over all its element's atoms, and its marks are the means around their 10% and 90% points. Its count includes its share of the bonds, so a formally empty shell has one too.", "Energies are from the Fermi level, and states are counted down to −17 eV. A shell may have gaps between its marks, so its centre is a mean and needn't be a level. Weight in a distant band can pull a mark far out, and the centre too.", "Densities of states are of both spins, and are converged to about 5%, except beside narrow peaks and in dips. Those at the Fermi level are averaged over about 0.1 eV, so beside a steep edge they take in its tail.", "The rest of the states lies in shells that aren't named, such as most elements' outer s, or in no orbital, as between the atoms. Most metals' empty p shells aren't projected on, so their neighbours' counts and shares take in part of that weight.", "The d shell of Sc is wide enough to take in part of the neighbours' states, so its weight in the filled states and at the Fermi level can be too high."], "values": {"filled_shells": {"Sc 3d": {"electrons_per_atom": 1.9, "centre_eV": -1.86, "lower_mark_eV": -5.8, "upper_mark_eV": -0.3}, "Zr 4d": {"electrons_per_atom": 3.0, "centre_eV": -1.82, "lower_mark_eV": -5.3, "upper_mark_eV": -0.4}, "Ge 4s": {"electrons_per_atom": 1.4, "centre_eV": -8.88, "lower_mark_eV": -9.8, "upper_mark_eV": -6.7}, "Ge 4p": {"electrons_per_atom": 3.2, "centre_eV": -2.73, "lower_mark_eV": -4.4, "upper_mark_eV": -1.5}}, "states_at_the_fermi_level_per_eV_per_atom": 0.39, "mean_states_per_eV_per_atom_in_ranges_from_the_fermi_level": {"−1.5 to 0 eV": 0.55, "−0.3 to 0 eV": 0.42, "0 to 0.3 eV": 0.55, "0 to 1.5 eV": 0.75}, "shares_at_the_fermi_level_percent": {"Sc 3d": 47, "Zr 4d": 43, "Ge 4p": 5, "the rest": 5}, "states_at_the_fermi_level_per_eV_per_atom_of_its_element": {"Sc 3d": 0.57, "Zr 4d": 0.53, "Ge 4s": 0.003, "Ge 4p": 0.05}}, "structure": {"cell": {"a": 5.701, "b": 13.811, "c": 8.012}, "sites": [["Sc", "2a", 0, 0, 0], ["Sc", "8f", 0.2509, 0.1671, 0.2514], ["Zr", "2b", 0.5, 0, 0.5027], ["Zr", "4d", 0, 0.1238, 0.6255], ["Zr", "4e", 0.5, 0.1236, 0.8737], ["Ge", "2a", 0, 0, 0.359], ["Ge", "2b", 0.5, 0, 0.1401], ["Ge", "4d", 0, 0.194, 0.9463], ["Ge", "4e", 0.5, 0.195, 0.5557]], "relaxed_in": "r²SCAN", "starting_structure": "a calculated one from the Alexandria database"}, "ground_state": {"method": "r²SCAN", "program": "our DFT code", "energy_above_hull_meV_per_atom": 14, "magnetic_order": "none"}, "notes_on_the_results": {"notes": ["Within 1.5 eV of the Fermi level the density of states, per eV and atom and averaged over about 0.1 eV, is highest (1.18) at +0.85 eV. It stays above half of that from +0.18 to +1.18 eV. Within 1.5 eV of the Fermi level it is lowest (0.36) at +1.35 eV."]}, "run_times": {"this_property": ["Our DFT code, r²SCAN single point with density of states (16 atoms, 150 k-points, 1,200-point k-mesh for the density of states): 98 s on 16 vCPUs (AMD EPYC)."]}}